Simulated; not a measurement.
{"material": "amorphous Ta₅₈Hf₂₆Zn₉Nb₇ oxide", "family": "optical oxide films and glasses", "design": {"base": "Ta", "second": "Hf", "second_percent": 26, "third": "Zn", "third_percent": 9, "fourth": "Nb", "fourth_percent": 7}, "nominal_atomic_percent": {"Hf": 8.04, "Nb": 2.16, "O": 69.09, "Ta": 17.93, "Zn": 2.78}, "method": "The learned potential PET-MAD-S 1.6 cooled 6 melts of about 100 atoms (starting temperature 4300 to 4500 K) at 95 to 99 K/ps, with its pressure corrected to DFT's, to 45% of their starting temperature, and then to 300 K in a few ps. r²SCAN+rVV10 then relaxed each glass's atoms and volume at 0 K. Springs kept the hot anions from pairing. So fast a quench leaves more disorder than a real glass has, and the composition may really crystallise or unmix. VASP then calculated the cells in r²SCAN+rVV10 at one k-point, without spin. A cell counts as relaxed if no force is over 0.15 eV/Å. A learned potential proposes how the ions follow a strain or a field, and directions in which it slides are pinned. That can leave one cell's modulus a fifth too high. The moduli are Voigt's averages, an upper bound. Neighbours are counted within 1.32 times the cation's usual distance to its three nearest anions, and their means are over the cations. The mean bond length averages each kind of bond's median. The formation energy is from the elements' crystals and molecules, whose runs had their own cutoff and k-meshes, with no correction. The electrons' responses are plain r²SCAN's. The spectrum is of independent electrons on a finer mesh, with the empty bands raised by HSE06's shift. Tauc's line is fitted where α is 30,000 to 200,000 per cm, and no gap is given where it ends well below the cells' lowest transitions. The index is at 633 nm, from ε∞ in a finite field, with that spectrum's dispersion.", "check_against_measurements": {"summary": "Against measurements on dense films and bulk glasses of oxides and oxynitrides, this method's mean error, and its root-mean-square error in a change, were: density 1% low and 5% (45 cases); Young's modulus 18% low and 21% (29 cases); index 1% high and 3% (34 cases); dielectric constant κ 3% low and 37% (76 cases); Tauc gap 13% low and 23% (31 cases, and 1 with no value). Over amorphous materials of all sorts, they were 1% high and 2% for 50 bond lengths, and 1% high and 13% for 53 coordination numbers. No formation energy or thermal conductivity was compared.", "properties": {"density": {"bar": "met", "least_change_taken_as_resolved": "12%"}, "Young's modulus": {"bar": "missed, with an error in a change of 21% (23% among films), against a bar of 11% and 64% for predicting no change", "least_change_taken_as_resolved": "26%"}, "refractive index": {"bar": "missed, with an error in a change of 4.1% among films, against a bar of 3.5% and 19% for predicting no change", "least_change_taken_as_resolved": "7%"}, "dielectric constant κ": {"bar": "missed, with an error in a change of 37% (45% among films), against a bar of 15% and 90% for predicting no change", "least_change_taken_as_resolved": "57%"}, "Tauc gap": {"bar": "missed, with an error in a change of 23%, against a bar of 9% and 39% for predicting no change", "least_change_taken_as_resolved": "26%"}, "mean bond length": {"bar": "missed, with an error in a change of 2.7% among films, against a bar of 2% and 22% for predicting no change", "least_change_taken_as_resolved": "4%"}, "mean coordination number": {"bar": "missed, with an error in a change of 13% (15% among films), against a bar of 10% and 69% for predicting no change", "least_change_taken_as_resolved": "17%"}}}, "density_g_per_cm3": {"mean": 7.694, "standard_error": 0.127, "cells": 6}, "youngs_modulus_gpa": {"mean": 100.715, "standard_error": 6.313, "cells": 6}, "refractive_index": {"mean": 2.107, "standard_error": 0.025, "cells": 4}, "static_dielectric_constant": {"mean": 19.594, "standard_error": 0.961, "cells": 4}, "tauc_gap_ev": {"mean": 4.576, "standard_error": 0.102, "cells": 4}, "mean_coordination": {"mean": 5.73, "standard_error": 0.065, "cells": 6}, "mean_bond_length_angstrom": {"mean": 2.009, "standard_error": 0.006, "cells": 6}, "formation_energy_ev_per_atom": {"mean": -3.095, "standard_error": 0.004, "cells": 6}, "reuss_lower_bound_on_youngs_modulus_gpa": 88.247, "neighbours": {"Hf": {"O": {"number": 6.083, "median_distance_angstrom": 2.093}}, "Nb": {"O": {"number": 5.538, "median_distance_angstrom": 1.956}}, "O": {"Hf": {"number": 0.707, "median_distance_angstrom": 2.093}, "Nb": {"number": 0.174, "median_distance_angstrom": 1.956}, "Ta": {"number": 1.496, "median_distance_angstrom": 1.974}, "Zn": {"number": 0.189, "median_distance_angstrom": 2.024}}, "Ta": {"O": {"number": 5.776, "median_distance_angstrom": 1.974}}, "Zn": {"O": {"number": 4.588, "median_distance_angstrom": 2.024}}}, "spectrum": {"note": "Near and below the gap it includes the defect states that so fast a quench leaves.", "photon_energy_ev": [3.6, 4.1, 4.6, 5.1, 5.6, 6.1, 6.6, 7.1, 7.6], "epsilon_2": [0.0, 0.0, 0.048, 0.565, 1.829, 3.608, 4.917, 5.299, 5.19]}, "notes_on_the_results": {"remarks": ["HSE06's highest filled and lowest empty levels at Γ, which may be a defect's, lie 4.69, 4.41, 4.46, 4.48 eV apart in the cells. It puts the six levels on each side of the gap 1.09 eV further apart, on average, than r²SCAN does.", "Tauc's line is fitted to the cells' mean r²SCAN spectrum of independent electrons, raised by that much, where α is 30,000 to 200,000 cm⁻¹. α first reaches 10,000 cm⁻¹ at 4.70 eV and 100,000 cm⁻¹ at 5.35 eV.", "The cells' own indices are 2.079, 2.181, 2.075, 2.092, and those cells' mean density is 7.717 g/cm³."]}, "run_times": ["melt and quench on the learned potential PET-MAD-S 1.6 (with VASP's single points, to correct its pressure), 6 runs (98 to 100 atoms): 7,587 to 12,648 s each on 4 vCPUs (AMD EPYC).", "r²SCAN+rVV10 relaxation in VASP, 6 runs (98 to 100 atoms): 897 to 3,237 s each on 16 vCPUs (AMD EPYC, Intel Xeon).", "r²SCAN response to a field in VASP, 4 runs (98 to 100 atoms): 2,519 to 3,746 s each on 16 vCPUs (AMD EPYC).", "r²SCAN+rVV10 force constants in VASP, 4 runs (98 to 100 atoms): 1,036 to 2,189 s each on 16 vCPUs (AMD EPYC, Intel Xeon).", "r²SCAN+rVV10 elastic constants in VASP, 6 runs (98 to 100 atoms): 2,197 to 3,502 s each on 16 vCPUs (AMD EPYC).", "HSE06 levels in VASP, 4 runs (98 to 100 atoms): 301 to 469 s each on 16 vCPUs (AMD EPYC, Intel Xeon).", "r²SCAN optical spectrum in VASP, 4 runs (98 to 100 atoms): 1,071 to 1,547 s each on 16 vCPUs (AMD EPYC, Intel Xeon)."]}